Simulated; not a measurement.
{"formula": "Tl2PuTa3O12", "space_group": "R-3m", "property": "effective masses", "method": {"name": "r²SCAN without spin–orbit coupling or phonons, as the bare bands' conductivity masses, averaged over each edge's carriers at 300 K", "program": "The DFT code and BoltzTraP2 26.3.1", "known_error": "We have no test on magnets or on f bands, whose masses depend strongly on the functional."}, "notes": ["A carrier's mass is the harmonic mean over directions.", "The distance to the next band is the least at one k-point, among the states within 0.1 eV of the edge.", "The moments are held in their order, which a real crystal may have lost at 300 K. Another order, even of nearly the same energy, can halve or double a heavy mass.", "In reality an actinide's 5f bands are much changed by spin–orbit coupling and by correlation, which are left out, so the figures for any edge that is made of them are only a rough guide.", "The remaining notes are on the crystal's structure and ground state.", "A partly filled 5f shell has several states in r²SCAN, and a calculation can end in one that is up to 0.1 eV per atom above the lowest, with another gap and another ranking of the magnetic orders.", "r²SCAN puts the filled 5f levels of plutonium too high and the empty ones too low, so the real gap may be much wider than r²SCAN's, as it was by 1.5 to 2 eV in our tests of three dioxides.", "With spin–orbit coupling a gap in r²SCAN is usually too narrow, so it needn't be nearer the real one than the gap without.", "r²SCAN can choose the wrong magnetic order, or give one to a crystal that really has none."], "caution": "Some of these results are doubtful; see the notes after them.", "values": {"electron_mass_mₑ": 1.8, "electron_masses_by_direction_mₑ": {"in the ab plane": 2.4, "along c": 1.2}, "electron_density_of_states_mass_mₑ": 1.6, "effective_density_of_conduction_states_at_300_K_per_cm3": 5.1e+19, "distance_to_the_next_conduction_band_of_its_spin_eV": 0.15, "hole_mass_mₑ": 2.4, "hole_masses_by_direction_mₑ": {"in the ab plane": 3.6, "along c": 1.4}, "hole_density_of_states_mass_mₑ": 4.4, "effective_density_of_valence_states_at_300_K_per_cm3": 2.3e+20, "distance_to_the_next_valence_band_of_its_spin_eV": 0.08}, "structure": {"cell": {"a": 7.373, "c": 18.663}, "sites": [["Tl", "6c", 0, 0, 0.4032], ["Pu", "3a", 0, 0, 0], ["Ta", "9d", 0.5, 0, 0.5], ["O", "18h", 0.1266, 0.8734, 0.1857], ["O", "18h", 0.1269, 0.8731, 0.9378]], "relaxed_in": "r²SCAN", "starting_structure": "a calculated one from the Alexandria database"}, "ground_state": {"method": "r²SCAN", "program": "dft", "energy_above_hull_meV_per_atom": 100, "magnetic_order": "antiferromagnetic"}, "notes_on_the_results": {"notes": ["The gap of these bands, 1.41 eV, is well under HSE06's, 2.42, so their edges may be other states than the real ones, or have other shapes.", "The magnetic cell is twice as large as the crystal's primitive cell. That folds the bands, so the next band can be the same one, brought from another wavevector.", "The remaining notes are on the crystal's structure and ground state.", "The ground state's moments on plutonium are the spins alone, without the orbital moments that spin–orbit coupling brings. The real moments on plutonium, and their order, may be quite different, or they may vanish.", "The ground state's band edges weren't searched for again with spin–orbit coupling, so its gap with that may be too wide."]}, "run_times": {"this_property": ["r²SCAN single point with band energies, 9 runs (36 atoms, 64 k-points, spin-polarised): from 33 s (bands at 1 k-point) to 5.0 min (bands at 160 k-points) on 16 vCPUs, summing to 25 min.", "BoltzTraP2, band interpolation and Boltzmann transport (36 atoms, 24 bands, 392 irreducible k-points): 10 s on 4 vCPUs (AMD EPYC).", "Together these used 6.6 vCPU-hours."]}}